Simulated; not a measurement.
{"formula": "Sc4IrPt2", "space_group": "R-3m", "property": "Bader charges", "method": {"name": "r²SCAN, with Bader's analysis of the density", "program": "our DFT code", "known_error": "In our tests on over 100 crystals, our DFT code's and VASP's mean charges of an element differed by 0.01 e in the median, and by about 0.3 e at most, in perchlorates, where our DFT code's match a calculation with all the electrons."}, "notes": ["A Bader charge is not an oxidation state: in a salt it's usually smaller, and in an alloy it also counts how the atoms share the space.", "Our own script averages the atoms' charges, and gives any maximum of the density on a bond between two like atoms of a non-metal or metalloid to those atoms.", "Electrons between the atoms, as in an electride, count as an atom's unless the density has a maximum there.", "The values leave out spin–orbit coupling."], "structure": {"cell": {"a": 4.562, "c": 22.37}, "sites": [["Sc", "6c", 0, 0, 0.1257], ["Sc", "6c", 0, 0, 0.3764], ["Ir", "3a", 0, 0, 0], ["Pt", "6c", 0, 0, 0.2505]], "relaxed_in": "r²SCAN", "starting_structure": "a calculated one from the Alexandria database"}, "values": {"mean_charges_e": {"Sc": 1.61, "Ir": -1.8, "Pt": -2.32}, "mean_basin_volumes_Å3": {"Sc": 11.1, "Ir": 24.8, "Pt": 32.6}}, "ground_state": {"method": "r²SCAN", "program": "our DFT code", "energy_above_hull_meV_per_atom": 0, "magnetic_order": "none"}, "run_times": {"this_property": ["Our DFT code, r²SCAN single point with Bader charges (7 atoms, 864 k-points): 14 s on 4 vCPUs (AMD EPYC)."]}}